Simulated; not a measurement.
{"formula": "UHSe2", "space_group": "R3m", "property": "electric field gradients and quadrupole couplings", "method": {"name": "r²SCAN+rVV10", "program": "dft", "known_error": "In our tests on 74 crystals, none a known magnet or with a U, 83 quadrupole couplings lay typically 10% from the measured ones, but small ones can be far off, and in four salts with nearly degenerate d orbitals Fe's Mössbauer splittings were mostly 1.6 to 3 times too large."}, "notes": ["The gradients are for atoms at rest. Vzz is the tensor's principal value of largest size. A coupling is the size of eQVzz/h, for the isotope's tabulated quadrupole moment Q (Stone, IAEA, INDC(NDS)-0833, 2021). A site's number counts its element's sites in the structure's order.", "Spin–orbit coupling is left out, which can move the gradients at and beside U. In our tests it moved some heavy elements' by next to nothing, and Bi's in Bi₂Se₃ by over half.", "The gradients are those of the magnetic state, whose order, uneven filling of the orbitals or slight distortion can give a site a gradient or an asymmetry that the structure's symmetry forbids. Where it makes a site's atoms differ, the largest is given. An NQR line leaves out the hyperfine field of that order, which would split it.", "Our tests had no ²H.", "The remaining notes are on the crystal's structure and ground state.", "A partly filled 5f shell has several states in r²SCAN, and a calculation can end in one that is up to 0.1 eV per atom above the lowest, with another gap and another ranking of the magnetic orders.", "The ground state's moments on uranium are the spins alone, without the orbital moments that spin–orbit coupling brings. The real moments on uranium, and their order, may be quite different, or they may vanish.", "r²SCAN puts the filled 5f levels of uranium too high and the empty ones too low, so the real gap may be much wider than r²SCAN's.", "With spin–orbit coupling a gap in r²SCAN+rVV10 is usually too narrow, so it needn't be nearer the real one than the gap without.", "r²SCAN+rVV10 can choose the wrong magnetic order, or give one to a crystal that really has none."], "caution": "The crystal's structure or ground state is in some doubt; see the notes after the results.", "structure": {"cell": {"a": 3.808, "c": 19.804}, "sites": [["U", "3a", 0, 0, 0], ["H", "3a", 0, 0, 0.3334], ["Se", "3a", 0, 0, 0.5773], ["Se", "3a", 0, 0, 0.7559]], "relaxed_in": "r²SCAN+rVV10", "starting_structure": "a calculated one from the Alexandria database"}, "values": {"sites": {"U": {"Vzz_1e21_V_per_m2": null}, "H": {"Vzz_1e21_V_per_m2": -0.59, "asymmetry": 0.0, "Vzz_axis": "along c", "isotope": "2H", "quadrupole_coupling_size_MHz": 0.041, "highest_NQR_line_MHz": 0.031}, "Se1": {"Vzz_1e21_V_per_m2": 2.46, "asymmetry": 0.0}, "Se2": {"Vzz_1e21_V_per_m2": 2.54, "asymmetry": 0.0}}}, "ground_state": {"method": "r²SCAN+rVV10", "program": "dft", "energy_above_hull_meV_per_atom": 89, "magnetic_order": "antiferromagnetic", "kind_of_order_is_decided_in_this_method": false}, "notes_on_the_results": {"notes": ["In 10²¹ V/m², Vzz comes out as +42.4 (asymmetry 0.00) at U. That isn't given as a value, since the f shell may be partly filled, and this calculation can't be relied on for which of its orbitals are filled.", "The remaining notes are on the crystal's structure and ground state.", "The magnetic order is undecided, since the lowest states are too close to rank with confidence."]}, "run_times": {"this_property": ["r²SCAN+rVV10 single point with electric field gradients (8 atoms, 256 k-points, spin-polarised): 97 s on 4 vCPUs (Intel Xeon)."]}}